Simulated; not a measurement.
{"formula": "K3PaV2S6", "space_group": "C2/m", "property": "magnetic ground state among collinear orders", "method": {"name": "r²SCAN", "program": "dft", "known_error": "On insulators without a U in our tests, it told rightly whether a magnet has a net moment or is an antiferromagnet in 124 of 135, missed measured ordered moments by 0.4 μB on average, and gave an order to 9 of 22 that really have none. Its competing phases and elements may have used any of our builds. Put on one zero, their energies agreed within 0.13 meV per atom in nine of ten, but about one magnetic run in fifty ended in another state."}, "notes": ["The moments are spins alone, and a site's is that within a sphere whose radius is about 0.4 of its atom's shortest bond.", "The values with spin–orbit coupling rest on a further run, with no atom moved and the spins started along c. All the others leave it out.", "Few compounds of Pa have been made, so a missing competing phase is likelier than usual.", "With spin–orbit coupling a gap in r²SCAN is usually too narrow, so it needn't be nearer the real one than the gap without."], "caution": "Some of these results are doubtful; see the notes after them.", "structure": {"cell": {"a": 6.544, "b": 11.336, "c": 7.657, "beta": 106.56}, "sites": [["K", "2a", 0, 0, 0], ["K", "4g", 0, 0.3337, 0], ["Pa", "2d", 0, 0.5, 0.5], ["V", "4h", 0, 0.1667, 0.5], ["S", "4i", 0.2199, 0, 0.6935], ["S", "8j", 0.2369, 0.3277, 0.6937]], "relaxed_in": "r²SCAN", "starting_structure": "a calculated one from the Alexandria database"}, "values": {"magnetic_order": "antiferromagnetic", "kind_of_order_is_decided_in_this_method": true, "net_moment_μB_per_formula_unit": 0.0, "site_moments_μB": {"V": [2.3, -2.3]}, "with_spin_orbit": {"sizes_of_spin_moments_μB": {"V": 2.3}}, "without_it_on_the_same_k_points": {"sizes_of_spin_moments_μB": {"V": 2.3}}, "list_of_orders": [{"order": "the ground state's order (spins opposed in all of the V–V pairs at 3.80 Å)", "energy_meV_per_magnetic_atom": -18.2}, {"order": "spins opposed in 2/3 of the V–V pairs at 3.80 Å (0.1 μB on Pa)", "energy_meV_per_magnetic_atom": -15.0}, {"order": "spins opposed in none of the V–V pairs at 3.80 Å and all of the Pa–V pairs at 7.63 Å (0.4 μB on Pa)", "energy_meV_per_magnetic_atom": -0.8}, {"order": "parallel spins (0.4 μB on Pa)", "energy_meV_per_magnetic_atom": 0}]}, "ground_state": {"method": "r²SCAN", "program": "dft", "energy_above_hull_meV_per_atom": 11}, "notes_on_the_results": {"notes": ["By their coarse meshes of k-points, the list's energies can be several meV off.", "Spins are opposed in all of the V–V pairs at 3.78 Å. The spins form alternating (010) layers, 1.9 to 3.8 Å apart.", "This is the lowest state found from 16 collinear starts. The list's distances and energies, per V, are from rougher runs with fewer k-points, on the structure relaxed from parallel spins. With the two compared states relaxed and with the full k-points, this state lies 23 meV per V below parallel spins. The list leaves out further states, from +1.8 up.", "Without a U, the gap in r²SCAN of a compound with moments on an open d shell can be several times too narrow."]}}